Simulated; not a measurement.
{"formula": "AgTa2Te4", "space_group": "Pm", "property": "electric field gradients and quadrupole couplings", "method": {"name": "r²SCAN+rVV10", "program": "dft", "known_error": "In our tests on 74 crystals, 83 quadrupole couplings of various elements lay typically 10% from the measured ones, and within 25% four times in five, though small ones can be far off."}, "notes": ["The gradients are for atoms at rest. Vzz is the tensor's principal value of largest size. A coupling is the size of eQVzz/h, for the isotope's tabulated quadrupole moment Q (Stone, IAEA, INDC(NDS)-0833, 2021). A site's number counts its element's sites in the structure's order.", "Spin–orbit coupling is left out, which can move the gradients at and beside Ta and Te. In our tests it moved some heavy elements' by next to nothing, and Bi's in Bi₂Se₃ by over half.", "At Ag, Te1, Te2, Te3 and Te4, a coarser mesh of k-points may change the gradient by up to a quarter, or by 0.04 × 10²¹ V/m² where it is small."], "caution": "Some of these results are doubtful; see the notes after them.", "structure": {"cell": {"a": 6.666, "b": 3.585, "c": 7.857, "beta": 106.95}, "sites": [["Ag", "1a", 0, 0, 0], ["Ta", "1a", 0.2698, 0, 0.4636], ["Ta", "1b", 0.6233, 0.5, 0.4456], ["Te", "1a", 0.4418, 0, 0.1758], ["Te", "1a", 0.9407, 0, 0.6458], ["Te", "1b", 0.4638, 0.5, 0.7323], ["Te", "1b", 0.948, 0.5, 0.2656]], "relaxed_in": "r²SCAN+rVV10", "starting_structure": "a calculated one, made by putting other elements into a structure from the Materials Project or the Crystallography Open Database and relaxing it with the learned potential PET-OMat"}, "values": {"sites": {"Ag": {"Vzz_1e21_V_per_m2": -8.17, "asymmetry": 0.26}, "Ta1": {"Vzz_1e21_V_per_m2": -9.85, "asymmetry": 0.51, "Vzz_axis": "along a", "isotope": "181Ta", "quadrupole_coupling_size_MHz": 755, "highest_NQR_line_MHz": 157}, "Ta2": {"Vzz_1e21_V_per_m2": 10.9, "asymmetry": 0.53, "Vzz_axis": "along b", "isotope": "181Ta", "quadrupole_coupling_size_MHz": 834, "highest_NQR_line_MHz": 173}, "Te1": {"Vzz_1e21_V_per_m2": -5.68, "asymmetry": 0.48}, "Te2": {"Vzz_1e21_V_per_m2": -11.6, "asymmetry": 0.97}, "Te3": {"Vzz_1e21_V_per_m2": 11.0, "asymmetry": 0.46}, "Te4": {"Vzz_1e21_V_per_m2": 15.1, "asymmetry": 0.3}}}, "ground_state": {"method": "r²SCAN+rVV10", "program": "dft", "energy_above_hull_meV_per_atom": 24, "magnetic_order": "none"}, "notes_on_the_results": {"notes": ["By Löwdin's projections, Ta1's d orbitals hold 4.13 electrons, and dxy + dx²−y² − (dxz + dyz)/2 − dz² is −0.09, with z along the axis of Vzz; Ta2's d orbitals hold 4.16 electrons, and dxy + dx²−y² − (dxz + dyz)/2 − dz² is +0.12, with z along the axis of Vzz. These counts move charge from anions to cations, so they compare only between sites with like neighbours, and to about 0.03 electron. A positive imbalance makes Vzz more positive, but uneven p orbitals, which aren't counted, often outweigh it.", "Where the asymmetry is near 1, Vzz's sign and axis say little."]}, "run_times": {"this_property": ["r²SCAN+rVV10 single point with electric field gradients, 2 runs (7 atoms): 26 s (1,008 k-points) and 49 s (2,240 k-points) on 16 vCPUs (AMD EPYC).", "r²SCAN+rVV10 single point (7 atoms, 540 k-points): 24 s on 16 vCPUs (AMD EPYC).", "Together these used 26 vCPU-minutes."]}}